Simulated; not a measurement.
{"formula": "C14H11N3S2", "space_group": "P-1", "property": "band gap", "method": {"name": "HSE06, without phonons or spin–orbit coupling, but for the values that name the coupling", "program": "dft", "known_error": ""}, "notes": ["HSE06's band edges were sought on its k-mesh, at points where the ground state's bands lie at or near their edges, and where its own levels pointed to a narrower gap. So a place that symmetry doesn't fix is usually taken from those bands, and is only rough.", "Coordinates of k are in the reciprocal axes of the conventional cell."], "structure": {"cell": {"a": 7.268, "b": 7.988, "c": 12.041, "alpha": 73.89, "beta": 79.1, "gamma": 64}, "sites": [["C", "2i", 0.0833, 0.3358, 0.307], ["C", "2i", 0.0909, 0.154, 0.335], ["C", "2i", 0.1248, 0.4192, 0.192], ["C", "2i", 0.1585, 0.8654, 0.2564], ["C", "2i", 0.1716, 0.3186, 0.1059], ["C", "2i", 0.176, 0.137, 0.1377], ["C", "2i", 0.2177, 0.991, 0.0741], ["C", "2i", 0.3074, 0.9068, 0.8902], ["C", "2i", 0.3222, 0.7182, 0.9211], ["C", "2i", 0.3466, 0.9863, 0.7713], ["C", "2i", 0.3737, 0.612, 0.8377], ["C", "2i", 0.3866, 0.2657, 0.5855], ["C", "2i", 0.3934, 0.8787, 0.6884], ["C", "2i", 0.4077, 0.6928, 0.7215], ["H", "2i", 0.0472, 0.414, 0.3742], ["H", "2i", 0.0612, 0.0794, 0.4215], ["H", "2i", 0.1206, 0.5619, 0.1721], ["H", "2i", 0.2045, 0.3761, 0.0156], ["H", "2i", 0.2755, 0.2532, 0.5423], ["H", "2i", 0.2958, 0.658, 1.0117], ["H", "2i", 0.3708, 0.4131, 0.5604], ["H", "2i", 0.3914, 0.4649, 0.8619], ["H", "2i", 0.4218, 0.9385, 0.598], ["H", "2i", 0.4503, 0.6085, 0.6566], ["H", "2i", 0.4562, 0.8257, 0.4399], ["N", "2i", 0.1379, 0.0603, 0.2496], ["N", "2i", 0.202, 0.8332, 0.1509], ["N", "2i", 0.2613, 0.0266, 0.9631], ["S", "2i", 0.1302, 0.7283, 0.3843], ["S", "2i", 0.3333, 0.218, 0.7402]], "relaxed_in": "r²SCAN+rVV10", "starting_structure": "a measured one from the Crystallography Open Database"}, "values": {"band_gap_eV": 1.72, "gap_type": "indirect", "valence_top_at": "zone-boundary point k = (0.5, 0, 0.5)", "conduction_bottom_at": "zone-boundary point k = (0.5, 0.5, 0)", "least_direct_gap_eV": 1.79, "least_direct_gap_at": "near k = (0.4, −0.24, 0)", "band_gap_with_spin_orbit_eV": 1.72}, "ground_state": {"method": "r²SCAN+rVV10", "program": "dft", "energy_above_hull_meV_per_atom": 234, "band_gap_eV": 1.18, "magnetic_order": "none"}, "notes_on_the_results": {"notes": ["Spin–orbit coupling doesn't change the gap in r²SCAN on this structure, and so is taken not to change HSE06's."]}, "run_times": {"this_property": ["HSE06 single point with band energies (60 atoms, 18 k-points, bands at 7 k-points): 50 s on 32 vCPUs (Intel Xeon).", "r²SCAN single point, 2 runs (60 atoms): 9 s (18 k-points) and 28 s (75 k-points) on 16 vCPUs (Intel Xeon).", "r²SCAN single point with band energies, 3 runs (60 atoms, 18 k-points): from 21 s (bands at 30 k-points) to 42 s (bands at 52 k-points) on 16 vCPUs (Intel Xeon), summing to 92 s.", "r²SCAN+SOC single point with band energies (60 atoms, 18 k-points, with a search for the band edges over many further k-points): 33 s on 16 vCPUs (AMD EPYC).", "Together these used 70 vCPU-minutes.", "Of these, the runs added for a study of the band edges with spin–orbit coupling (methods run: r²SCAN, r²SCAN+SOC) used 43 vCPU-minutes.", "A calculation may also rest on runs that weren't added for it."]}}